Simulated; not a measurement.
{"formula": "La8Rh5Cu", "space_group": "I-4", "property": "electric field gradients and quadrupole couplings", "method": {"name": "r²SCAN", "program": "dft", "known_error": "In our tests on 74 crystals, 83 quadrupole couplings of various elements lay typically 10% from the measured ones, and within 25% four times in five, though small ones can be far off."}, "notes": ["The gradients are for atoms at rest. Vzz is the tensor's principal value of largest size. A coupling is the size of eQVzz/h, for the isotope's tabulated quadrupole moment Q (Stone, IAEA, INDC(NDS)-0833, 2021). A site's number counts its element's sites in the structure's order."], "caution": "Some of these results are doubtful; see the notes after them.", "structure": {"cell": {"a": 9.075, "c": 8.929}, "sites": [["La", "8g", 0.0519, 0.3001, 0.9255], ["La", "8g", 0.0584, 0.1899, 0.3264], ["Rh", "2a", 0, 0, 0], ["Rh", "8g", 0.1336, 0.2456, 0.625], ["Cu", "2c", 0, 0.5, 0.25]], "relaxed_in": "r²SCAN", "starting_structure": "a calculated one from the Alexandria database"}, "values": {"sites": {"La1": {"Vzz_1e21_V_per_m2": -5.19, "asymmetry": 0.46, "isotope": "139La", "quadrupole_coupling_size_MHz": 25.8, "highest_NQR_line_MHz": 5.42}, "La2": {"Vzz_1e21_V_per_m2": -5.71, "asymmetry": 0.32, "isotope": "139La", "quadrupole_coupling_size_MHz": 28.4, "highest_NQR_line_MHz": 6.03}, "Rh1": {"Vzz_1e21_V_per_m2": -12.5, "asymmetry": 0.0}, "Rh2": {"Vzz_1e21_V_per_m2": -14.3, "asymmetry": 0.18}, "Cu": {"Vzz_1e21_V_per_m2": -6.3, "asymmetry": 0.0, "Vzz_axis": "along c", "isotope": "63Cu", "quadrupole_coupling_size_MHz": 33.5, "highest_NQR_line_MHz": 16.8}}}, "ground_state": {"method": "r²SCAN", "program": "dft", "energy_above_hull_meV_per_atom": 5, "magnetic_order": "none"}, "notes_on_the_results": {"notes": ["By Löwdin's projections, Cu's d orbitals hold 9.71 electrons, and dxy + dx²−y² − (dxz + dyz)/2 − dz² is −0.02, with z along the axis of Vzz. These counts move charge from anions to cations, so they compare only between sites with like neighbours, and to about 0.03 electron. A positive imbalance makes Vzz more positive, but uneven p orbitals, which aren't counted, often outweigh it.", "At La1, La2, Rh1 and Rh2, a coarser mesh of k-points may change the gradient by up to a quarter, or by 0.04 × 10²¹ V/m² where it is small."]}, "run_times": {"this_property": ["r²SCAN single point with electric field gradients, 2 runs (14 atoms): 27 s (256 k-points) and 38 s (500 k-points) on 16 vCPUs (AMD EPYC).", "r²SCAN single point (14 atoms, 256 k-points): 36 s on 16 vCPUs (AMD EPYC).", "Together these used 27 vCPU-minutes."]}}